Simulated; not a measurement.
{"formula": "NaClO3", "space_group": "P2_13", "property": "relaxed structure and ground state", "method": {"name": "r²SCANh", "program": "dft", "in_general": "The crystal is relaxed with density functional theory in a plane-wave PAW code, using r²SCANh, a hybrid of r²SCAN with a tenth of exact exchange, with spin. DFT starts from a learned potential's guess (PET-MAD or PET-OMat) where that lies near the starting structure, and from the starting structure too where the guess goes far. A few collinear magnetic orders are tried wherever a moment survives, and the relaxation keeps the starting symmetry unless such an order lowers it. All this is at 0 K, for perfectly ordered crystals, without zero-point energy, spin–orbit coupling, a Hubbard U or long-range dispersion forces. Here r²SCAN relaxes each crystal first and searches its magnetic orders. r²SCANh then relaxes it again on a coarser k-mesh, and its energy is corrected to the usual mesh by the change that r²SCAN shows between the two. That leaves an error of about 2 meV per atom in an insulator, and up to 20 in a metal. Where both functionals give a crystal no moments and a gap of over 0.15 eV, and r²SCAN shows that the coarser mesh displaces its structure, that is corrected in the same way."}, "values": {"volume_Å3_per_atom": 13.88, "density_g_per_cm3": 2.55, "formation_energy_eV_per_atom": -0.713, "band_gap_eV": 7.29, "least_direct_gap_eV": 7.29, "magnetic_order": "none"}, "structure": {"cell": {"a": 6.523}, "sites": [["Na", "4a", 0.0693, 0.0693, 0.0693], ["Cl", "4a", 0.4152, 0.4152, 0.4152], ["O", "12b", 0, 0.1988, 0.4069]], "relaxed_in": "r²SCANh", "starting_structure": "a measured one from the Crystallography Open Database", "before_relaxation": {"space_group": "P2_13", "cell": {"a": 6.57}, "sites": [["Na", "4a", 0.064, 0.064, 0.064], ["Cl", "4a", 0.417, 0.417, 0.417], ["O", "12b", 0, 0.197, 0.408]]}}, "measured": ["Measured at an unlisted temperature: a = 6.570 Å (Zeitschrift für Kristallographie 71, 517, 1929; COD 1010216). Cells that old were often given in kX units, and so may be 0.2% too short. The relaxed volume is 2.1% smaller. In the measured cell, the relaxed fractional coordinates put every atom within 0.06 Å of its measured place."], "notes_on_the_results": {"notes": ["Relaxed NaClO₃: space group P2_13, 20 atoms in the primitive cell, 13.88 Å³ per atom, 2.55 g/cm³", "Neighbours: Na has 6 O (3 at 2.40 and 3 at 2.46 Å) [NaO₆ octahedron, angles 84 to 105°]. Cl has 3 O at 1.49 Å. O has 1 Cl at 1.49 Å and 2 Na at 2.40 and 2.46 Å.", "Formation energy: −0.713 eV per atom, from bcc Na (space group Im-3m), Cl₂ molecules and O₂ molecules.", "Magnetism: no moments.", "r²SCAN had relaxed the crystal to 13.98 Å³ per atom.", "Band gap (r²SCANh): 7.29 eV, direct, at a point near k = (0.4, 0, 0). On this structure r²SCAN's gap is 6.33 eV, and direct. Here k is in the reciprocal axes of the conventional cell."]}, "run_times": {"this_calculation": ["r²SCAN single point, 4 runs (20 atoms): from 5 s (3×3×3 k-mesh) to 16 s (32 k-points, spin-polarised) on 4 vCPUs (AMD EPYC), summing to 36 s.", "r²SCAN relaxation (20 atoms, 32 k-points, 5 steps): 20 s on 4 vCPUs (AMD EPYC).", "r²SCANh relaxation (20 atoms, 3×3×3 k-mesh, 4 steps): 62 s on 16 vCPUs (AMD EPYC).", "r²SCAN single point with band energies, 2 runs (20 atoms, 32 k-points): 8 s (bands at 13 k-points) and 16 s (bands at 33 k-points) on 4 vCPUs (AMD EPYC).", "r²SCANh single point with band energies (20 atoms, 3×3×3 k-mesh, bands at 3 k-points): 29 s on 16 vCPUs (AMD EPYC).", "Together these used 30 vCPU-minutes."]}}